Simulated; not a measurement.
{"material": "amorphous SiO₂/largely crystalline HfO₂ with an oxide layer of 75% P and 25% Sr", "family": "dipole layers between amorphous silica and largely crystalline hafnia", "design": {"dopant": "Sr", "codopant": "P", "share": 75}, "added_cations_1e14_per_cm2": {"P": 5.44, "Sr": 1.81}, "method": "Learned potentials made this structure. NEP89 quenched the two films, and PET-MAD relaxed them, and then, with every mass set to 25 u, melted the middle of the stack at 5000 K, held it at 3200 K for 4.5 ps, cooled it to 1400 K in 9 ps and then to 100 K, and relaxed it. r²SCAN at 500 eV (PAW, Γ point, dipole correction) then relaxed it for up to 12 steps, towards 0.12 eV/Å. Atoms tagged 0 stayed where the potentials put them, and those tagged 2 moved as one body. The undoped stacks' and crystalline oxides' values were calculated beforehand in the DFT code, with the same PAW files. A threshold shift is the vacuum step of a blank, which is the same stack with a layer of HfO₂, less this stack's. In trials with P alone, no chain of bonds joined the silica to the hafnia in 3 of 16 cells. The shift of such a cell is that of two separate faces with the oxide between them, and not of a bonded gate stack.", "check_against_measurements": "This method missed its check: for six elements, differences between mean shifts were 0.32 V off, where 0.25 was allowed and predicting no change gives 0.44. That supports a large change's direction, and not its size. The other quantities are unchecked. No measured shift was compared for P. Measured with Sr alone, in other stacks: the most negative of five caps of unknown dose (Kirsch et al., Applied Physics Letters, 2008), whose shifts were 0.25 to 0.6 V in size (Sivasubramani et al., VLSI Symposium 2007).", "limits": "There is no silicon channel, gate metal or fixed charge, and the layer was put at the interface by hand. The potentials have no explicit long-range electrostatics. PET-MAD's energies favour large dipoles more than r²SCAN's do, so it probably exaggerates differences between layers. The slab's free faces can set its gap. The melt's height is fixed by an assumed volume for each oxide, which the added thickness mostly repeats.", "note": "This is one small glass. Its step scatters from glass to glass by 0.6 to 1.2 V, depending on the layer, so only the mean of many is a prediction. A state's shares are as the DFT code divides it among the atoms, and another division would give other shares.", "zero_of_the_shifts": "The blank only adds HfO₂ to HfO₂, which should shift nothing, yet its vacuum step lies 0.26 ± 0.05 V from that of the stack with no layer, for an unknown cause. So the zero of these shifts is unsure by about that much, and those from the blank were mostly more negative than the measured ones.", "threshold_shift_of_all_cells_V": {"mean": -0.526, "standard_error": 0.096, "cells": 126, "mean_from_the_stack_with_no_layer": -0.262}, "r2SCAN": {"vacuum_step_hafnia_less_silica_eV": -0.871, "slab_gap_eV": 4.515, "highest_filled_state_shares": {"O": 0.95, "Si": 0.0, "Hf": 0.05, "P": 0.0, "Sr": 0.0}, "lowest_empty_state_shares": {"O": 0.39, "Si": 0.0, "Hf": 0.61, "P": 0.0, "Sr": 0.0}, "threshold_shift_V": -0.718, "largest_force_left_eV_per_angstrom": 0.079, "dopants": {"P": {"effective_coordination_number": 3.91, "oxygen_bond_angstrom": 1.54, "share_of_its_oxygens_on_Si": 0.12, "share_of_its_oxygens_on_Hf": 0.67}, "Sr": {"effective_coordination_number": 5.3, "oxygen_bond_angstrom": 2.566, "share_of_its_oxygens_on_Si": 0.36, "share_of_its_oxygens_on_Hf": 0.27}}, "Si_O_Si_bridges": 47, "oxygens_on_one_Si": 3, "O_O_bonds": 0}, "structure_from_the_learned_potentials": {"cell_angstrom": [10.5, 10.5, 30.0], "elements": "O Si O O Si O O O O O O O Si Si O O Si Si O O Si O O O O O O Si Si O Si Si O Si Si Si O Si O O O Si Si O O O O O Si Si O O Si Si O O O O O O Si O O O O Si O O O O Si O O O O Hf O O Hf O O O O O O O Hf O O O O O O Hf O O O O Hf O O O Hf Hf O O Hf Hf O O O O O O O O Hf O Hf O Hf Hf O Hf O Hf O Hf O Hf Hf O Hf O O Hf O Hf Hf O O Hf O Hf O O P O P O O O O O O Sr P P O O O P O O O O O P Sr", "tags": "1110101000100111000001001001111110110001010111110001001000010100101100101222221122111122212121221122121111222111111212221222212121112121222112111111111111111111111111111", "positions_angstrom": [[2.369, 4.811, 10.275], [1.938, 8.074, 11.827], [9.289, 2.53, 11.719], [10.174, 3.996, 5.202], [5.431, 1.687, 11.796], [6.128, 1.006, 5.679], [5.591, 1.541, 10.16], [4.032, 7.667, 8.303], [0.287, 7.834, 7.517], [8.171, 8.088, 7.867], [3.272, 8.685, 12.56], [9.475, 1.37, 5.593], [5.433, 10.312, 6.574], [3.493, 3.966, 9.464], [9.793, 8.547, 9.851], [9.064, 10.323, 11.646], [9.619, 8.668, 8.267], [2.504, 10.096, 6.835], [2.319, 4.42, 5.58], [2.261, 8.677, 6.033], [0.765, 8.012, 5.973], [6.909, 7.025, 9.936], [1.303, 0.606, 6.462], [10.314, 9.224, 5.362], [8.435, 7.7, 11.945], [5.412, 8.695, 6.256], [7.575, 3.194, 5.503], [2.193, 5.124, 11.875], [4.627, 9.272, 11.843], [5.721, 3.248, 12.471], [6.911, 7.201, 11.545], [8.368, 1.218, 11.267], [10.201, 4.068, 9.8], [4.936, 7.294, 6.999], [5.144, 4.629, 11.817], [0.131, 3.277, 11.139], [6.409, 2.52, 7.806], [6.594, 1.3, 8.867], [6.242, 6.45, 7.446], [3.069, 2.356, 9.44], [8.523, 5.543, 8.425], [9.554, 8.8, 11.428], [10.264, 0.127, 6.246], [8.03, 1.238, 9.66], [3.65, 2.186, 11.784], [1.71, 6.566, 12.337], [6.352, 5.725, 12.1], [5.904, 8.305, 12.141], [9.132, 2.937, 5.91], [0.816, 5.0, 5.834], [6.099, 10.469, 8.057], [2.254, 7.949, 10.241], [6.217, 2.586, 6.181], [9.75, 4.507, 8.299], [0.884, 4.197, 12.241], [9.269, 3.171, 7.514], [0.504, 5.069, 7.432], [4.152, 6.164, 6.122], [0.719, 6.55, 5.269], [4.579, 9.215, 10.228], [3.755, 4.588, 6.353], [2.593, 0.123, 10.813], [2.544, 9.824, 8.427], [3.454, 4.271, 7.916], [0.497, 8.744, 12.159], [7.463, 6.754, 8.439], [6.081, 7.979, 15.002], [7.093, 1.369, 12.237], [3.888, 0.28, 6.433], [4.923, 3.544, 5.854], [3.328, 8.725, 9.316], [9.679, 10.195, 7.709], [1.238, 1.146, 17.848], [2.74, 2.45, 22.778], [0.014, 2.442, 22.973], [4.144, 7.691, 23.268], [2.772, 0.693, 24.729], [8.023, 0.694, 24.73], [3.083, 5.076, 17.18], [2.387, 3.099, 16.774], [0.008, 5.938, 22.978], [8.018, 4.192, 24.744], [3.434, 6.691, 18.451], [3.691, 4.08, 21.162], [2.148, 4.603, 18.988], [6.642, 0.847, 20.697], [9.39, 4.189, 23.269], [2.768, 4.19, 24.739], [0.333, 0.687, 24.788], [6.36, 9.682, 18.825], [2.731, 5.936, 22.781], [0.562, 6.195, 20.22], [7.981, 5.936, 22.783], [6.995, 5.75, 20.839], [7.99, 2.452, 22.783], [0.014, 9.436, 22.97], [6.447, 3.88, 20.978], [1.029, 8.551, 19.775], [1.481, 2.441, 24.361], [8.02, 7.689, 24.734], [6.734, 7.835, 20.46], [5.579, 7.696, 24.798], [5.114, 7.925, 19.043], [2.606, 9.496, 20.686], [0.795, 2.852, 20.274], [9.185, 4.144, 21.218], [4.144, 4.193, 23.268], [6.732, 2.444, 24.366], [5.26, 9.441, 22.977], [7.3, 4.243, 16.85], [10.076, 3.897, 15.031], [3.424, 1.939, 18.804], [1.435, 0.584, 20.663], [3.715, 7.744, 21.053], [3.883, 9.603, 19.192], [0.329, 7.69, 24.793], [8.264, 6.057, 17.464], [5.584, 0.693, 24.791], [9.396, 7.687, 23.266], [5.576, 4.192, 24.797], [7.832, 9.615, 20.405], [4.149, 0.694, 23.265], [2.768, 7.689, 24.736], [6.728, 5.942, 24.369], [5.265, 2.445, 22.976], [7.838, 2.548, 20.708], [5.257, 5.944, 22.982], [10.352, 0.978, 19.412], [2.738, 9.44, 22.78], [3.166, 5.828, 20.322], [5.198, 0.729, 19.315], [9.106, 2.576, 19.092], [1.48, 9.437, 24.361], [4.968, 0.22, 12.547], [7.99, 9.44, 22.781], [10.306, 4.341, 19.504], [0.326, 4.188, 24.795], [9.4, 0.689, 23.263], [6.73, 9.441, 24.363], [3.973, 0.772, 21.103], [6.406, 6.949, 17.358], [1.476, 5.936, 24.365], [5.194, 5.962, 19.953], [2.643, 2.413, 20.684], [10.036, 4.668, 17.475], [4.843, 3.982, 17.248], [2.594, 1.741, 17.419], [1.395, 5.491, 16.014], [10.439, 5.011, 15.966], [1.166, 2.053, 10.919], [4.669, 8.546, 16.957], [4.398, 6.245, 15.916], [9.405, 6.183, 15.767], [3.704, 4.979, 12.493], [6.204, 2.318, 15.776], [5.173, 10.399, 15.293], [2.649, 1.583, 10.758], [10.377, 7.534, 19.816], [9.37, 7.922, 20.946], [3.472, 0.815, 16.619], [9.655, 7.367, 18.473], [5.354, 7.405, 16.176], [6.283, 2.261, 18.293], [8.216, 5.38, 19.304], [4.893, 4.368, 10.213], [9.119, 10.011, 18.983], [9.164, 0.786, 21.171], [6.14, 3.202, 17.048], [7.836, 3.378, 14.157]]}, "structure_after_r2SCAN": {"cell_angstrom": [10.5, 10.5, 30.0], "elements": "O Si O O Si O O O O O O O Si Si O O Si Si O O Si O O O O O O Si Si O Si Si O Si Si Si O Si O O O Si Si O O O O O Si Si O O Si Si O O O O O O Si O O O O Si O O O O Si O O O O Hf O O Hf O O O O O O O Hf O O O O O O Hf O O O O Hf O O O Hf Hf O O Hf Hf O O O O O O O O Hf O Hf O Hf Hf O Hf O Hf O Hf O Hf Hf O Hf O O Hf O Hf Hf O O Hf O Hf O O P O P O O O O O O Sr P P O O O P O O O O O P Sr", "tags": "1110101000100111000001001001111110110001010111110001001000010100101100101222221122111122212121221122121111222111111212221222212121112121222112111111111111111111111111111", "positions_angstrom": [[2.367, 4.797, 10.274], [1.955, 8.049, 11.833], [9.275, 2.49, 11.665], [10.174, 3.996, 5.202], [5.411, 1.664, 11.761], [6.128, 1.006, 5.679], [5.572, 1.534, 10.129], [4.032, 7.667, 8.303], [0.287, 7.834, 7.517], [8.171, 8.088, 7.867], [3.31, 8.666, 12.546], [9.475, 1.37, 5.593], [5.433, 10.312, 6.574], [3.485, 3.949, 9.46], [9.809, 8.522, 9.847], [9.079, 10.293, 11.627], [9.619, 8.668, 8.267], [2.504, 10.096, 6.835], [2.319, 4.42, 5.58], [2.261, 8.677, 6.033], [0.765, 8.012, 5.973], [6.913, 7.049, 9.926], [1.303, 0.606, 6.462], [10.314, 9.224, 5.362], [8.449, 7.668, 11.942], [5.412, 8.695, 6.256], [7.575, 3.194, 5.503], [2.2, 5.093, 11.878], [4.644, 9.262, 11.779], [5.726, 3.211, 12.424], [6.921, 7.184, 11.538], [8.376, 1.176, 11.224], [10.203, 4.062, 9.797], [4.936, 7.294, 6.999], [5.153, 4.607, 11.794], [0.121, 3.258, 11.139], [6.409, 2.52, 7.806], [6.594, 1.3, 8.867], [6.242, 6.45, 7.446], [3.051, 2.341, 9.427], [8.523, 5.543, 8.425], [9.567, 8.768, 11.423], [10.264, 0.127, 6.246], [8.035, 1.201, 9.624], [3.648, 2.166, 11.764], [1.75, 6.544, 12.35], [6.335, 5.719, 12.037], [5.938, 8.332, 12.114], [9.132, 2.937, 5.91], [0.816, 5.0, 5.834], [6.099, 10.469, 8.057], [2.273, 7.931, 10.249], [6.217, 2.586, 6.181], [9.75, 4.507, 8.299], [0.877, 4.185, 12.238], [9.269, 3.171, 7.514], [0.504, 5.069, 7.432], [4.152, 6.164, 6.122], [0.719, 6.55, 5.269], [4.589, 9.211, 10.181], [3.755, 4.588, 6.353], [2.595, 0.106, 10.794], [2.544, 9.824, 8.427], [3.454, 4.271, 7.916], [0.51, 8.709, 12.157], [7.463, 6.754, 8.439], [5.793, 7.178, 14.654], [7.079, 1.299, 12.169], [3.888, 0.28, 6.433], [4.923, 3.544, 5.854], [3.318, 8.718, 9.304], [9.679, 10.195, 7.709], [0.846, 0.499, 17.451], [2.316, 1.739, 22.376], [-0.409, 1.731, 22.571], [3.721, 6.98, 22.866], [2.349, -0.018, 24.327], [7.6, -0.018, 24.327], [2.743, 4.354, 16.816], [2.066, 2.398, 16.363], [-0.416, 5.227, 22.575], [7.594, 3.481, 24.342], [3.051, 5.967, 18.073], [3.314, 3.359, 20.783], [1.806, 3.839, 18.638], [6.236, 0.115, 20.326], [8.968, 3.478, 22.866], [2.345, 3.479, 24.337], [-0.09, -0.024, 24.386], [5.968, 8.974, 18.424], [2.308, 5.225, 22.379], [0.164, 5.509, 19.771], [7.558, 5.225, 22.381], [6.624, 5.038, 20.438], [7.567, 1.741, 22.381], [-0.409, 8.725, 22.567], [6.06, 3.182, 20.585], [0.626, 7.872, 19.35], [1.058, 1.73, 23.958], [7.597, 6.978, 24.332], [6.337, 7.127, 20.073], [5.156, 6.985, 24.396], [4.718, 7.205, 18.654], [2.21, 8.789, 20.283], [0.379, 2.152, 19.97], [8.75, 3.449, 20.819], [3.721, 3.482, 22.866], [6.309, 1.733, 23.963], [4.837, 8.73, 22.574], [6.955, 3.52, 16.539], [9.957, 3.044, 14.779], [3.05, 1.223, 18.406], [1.054, -0.118, 20.223], [3.304, 7.034, 20.656], [3.488, 8.882, 18.791], [-0.094, 6.979, 24.391], [7.921, 5.364, 17.069], [5.16, -0.018, 24.389], [8.972, 6.976, 22.863], [5.154, 3.481, 24.395], [7.438, 8.904, 19.995], [3.726, -0.017, 22.862], [2.345, 6.978, 24.334], [6.304, 5.23, 23.966], [4.842, 1.734, 22.573], [7.414, 1.828, 20.295], [4.834, 5.233, 22.58], [9.954, 0.274, 19.012], [2.315, 8.729, 22.378], [2.803, 5.102, 19.947], [4.799, 0.003, 18.943], [8.728, 1.884, 18.694], [1.057, 8.726, 23.958], [4.947, 0.198, 12.488], [7.567, 8.729, 22.379], [9.916, 3.622, 19.152], [-0.097, 3.477, 24.392], [8.978, -0.022, 22.861], [6.307, 8.73, 23.96], [3.564, 0.055, 20.704], [6.047, 6.208, 17.018], [1.053, 5.225, 23.962], [4.812, 5.246, 19.568], [2.242, 1.724, 20.272], [9.716, 4.001, 17.135], [4.503, 3.274, 16.959], [2.224, 1.037, 17.02], [1.063, 4.856, 15.681], [10.161, 4.25, 15.63], [1.168, 2.04, 10.929], [4.319, 7.795, 16.561], [4.064, 5.485, 15.551], [9.017, 5.292, 15.298], [3.711, 4.928, 12.48], [5.844, 1.599, 15.498], [4.862, 9.711, 14.995], [2.642, 1.568, 10.747], [9.986, 6.849, 19.38], [8.974, 7.221, 20.51], [3.084, 0.079, 16.244], [9.268, 6.7, 18.03], [5.016, 6.647, 15.809], [5.942, 1.564, 18.011], [7.859, 4.701, 18.897], [4.89, 4.342, 10.194], [8.712, 9.323, 18.564], [8.765, 0.079, 20.758], [5.787, 2.486, 16.751], [7.638, 2.887, 14.122]]}, "run_times": ["melt and quench of 2 cells with the learned potential PET-MAD, 64 runs (169 atoms): 3,320 to 8,867 s each on 4 vCPUs (AMD EPYC).", "r²SCAN relaxation, 127 runs (169 atoms): 142 to 1,340 s each on 16 vCPUs (AMD EPYC, Intel Xeon).", "HSE06 single point, 4 runs (169 atoms): 420 to 1,516 s each on 16 vCPUs (AMD EPYC, Intel Xeon)."]}